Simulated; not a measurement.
{"step": "CH3N(CH3)CH2C(CH3)O* → CH3N(CH3)CH2C(CH2)O* + H*", "face": "NiSi(010)", "about": "Part of a network of reactions for the thermal atomic layer deposition of NiSi on itself. The slab was cut from the crystal at rev-vdW-DF2's lattice (a = 5.156, b = 3.364, c = 5.600 Å), and is 6.7 Å thick, with its lowest 40% of atoms held and Ni and Si outermost. In rev-vdW-DF2 its surface energy is 16% above that of the lowest face that was tried, (111), at chemical potentials midway between those of the film's equilibria with its two neighbouring solids. In rev-vdW-DF2's tests of this slab with Cl, CO and an adatom, a finer k-mesh than the energies' moved an energy of adsorption by up to 0.01 eV (0.9%), a wider cell (where the site was the same) by 0.05 eV (3.9%), and more held layers by 0.03 eV (2.3%), where the percentages are of those energies' mean size. Large adsorbates in the wide cell also shift the top atoms sideways, by up to 0.5 Å, which those tests don't cover. ", "method": "Plane-wave PAW DFT in our DFT code. rev-vdW-DF2 made the structures and vibrations, from starts that learned potentials proposed, and r²SCAN+rVV10, optB88-vdW and RPBE are single points on those structures. optB88-vdW is close kin to rev-vdW-DF2, so their agreement shows little, and RPBE has no dispersion, so it binds large fragments too weakly. A star marks what is adsorbed. Each fragment is alone in its cell on a clean face, where a film that grows is crowded and rough. Energies are electronic, with no zero-point energy unless they say so. The slab is Ni40Si40, with its lowest 32 atoms held, in a cell of 1.16 nm² by 25 Å, with a dipole correction. Its k-mesh is 2×2 shifted for structures and 3×3 shifted for energies, which are extrapolated from a Gaussian smearing of 0.2 eV. Each energy had a search for lower electronic states. rev-vdW-DF2's also tested for a magnet, and the other methods have spin only where it found one. Wavenumbers are with the slab held still, so by the reduced mass the stretch of a bond to one of its atoms is too low, by up to about half where that atom is much the lighter. Reactants and products are each at their lowest found, and apart, from runs that aren't among those timed here. Free molecules and solids were relaxed in rev-vdW-DF2 too, in cells and meshes of their own, and each method has one cutoff for them and the slab. Atoms count as bonded within 1.22 times the sum of their covalent radii plus 0.1 Å, and hollows of different stacking aren't told apart.", "search": "The learned potential PET-MAD began 18 scans and 40 guesses with the bonds half made, and refined the lowest, which it also tried at 24 other places. Another learned potential climbed from 32 copies of the lowest tops. DFT tried 3 of the lowest paths, and a lower one may exist. Moves between sites and conformers are taken to be faster than the step. One calculator jumped between all these structures, which is the likely cause of any warning on its trajectory's energy.", "known_errors": ["Against 15 barriers of small molecules on Ru, Rh, Ir and NiAl, derived from measurements (three are those of functionals that match molecular beams, one of them RPBE), the mean absolute error was 0.41 eV (46% of the mean size) in rev-vdW-DF2, 0.50 (55%) in r²SCAN+rVV10, 0.35 (39%) in optB88-vdW and 0.16 (18%) in RPBE. On average rev-vdW-DF2 put the 7 from the gas 0.56 eV (77%) too low, the 5 splittings on the surface 0.29 eV (31%) too low and the 3 recombinations 0.28 eV (22%) too high. In rev-vdW-DF2, 29 differences between them of over 0.2 eV (0.87 on average) were 58% off, and 86% had the right sign. So rev-vdW-DF2 missed our pass mark (0.2 eV and 25%, with differences under 50% off and 85% right in sign). RPBE met it. Trends between faces are barely tested. No measured case had a halogen, a precursor or a large ligand, or was on Mo or a silicide.", "A random 162 steps were searched again on PET-MAD alone, about three times as hard and from another seed. In rev-vdW-DF2 its top was over 0.1 eV lower (about 14% of a typical barrier) in 24, and that much higher in 11. Only 10 of the lower ones were converged saddles that lead to the products, and those were at most 0.5 eV lower.", "As a test of the program alone, VASP made r²SCAN+rVV10 single points on the same structures for 1099 steps of smaller fragments without spin. Its barriers differed from our DFT code's by a mean 0.004 eV (0.6% of their mean size), and by at most 0.03."], "outcome": "The top is a saddle that was converged on DFT's forces, with a negative curvature along its mode. DFT relaxations from its two sides gave the structures before and after it. Those could stop at 0.05 eV/Å, so either may be a shelf and no true minimum.", "top_above_the_reactants_eV": {"rev-vdW-DF2": 1.28, "r²SCAN+rVV10": 1.36, "optB88-vdW": 1.35, "RPBE": 1.4, "range": "0.12 eV, 9% of their mean size (0.08 eV without RPBE)"}, "top_above_the_free_molecule_eV": {"rev-vdW-DF2": -1.64, "r²SCAN+rVV10": -2.03, "optB88-vdW": -1.62, "RPBE": 0.22, "range": "2.25 eV, 163% of their mean size (0.41 eV without RPBE)", "signs": "differ, but only by RPBE's"}, "reaction_energy_eV": {"rev-vdW-DF2": 0.51, "r²SCAN+rVV10": 0.44, "optB88-vdW": 0.52, "RPBE": 0.65, "range": "0.21 eV, 40% of their mean size (0.08 eV without RPBE)", "signs": "agree"}, "rates": {"about": "By transition-state theory, at kT/h over the highest in free energy of the top and the two sides, with no tunnelling, diffusion or count of equivalent paths. Where two fragments meet, a constant is per site, and is to be multiplied by both coverages. The adsorbate's atoms vibrate harmonically on a rigid slab, with imaginary modes and those under 50 cm⁻¹ raised to that, which understates the entropy of what is loosely bound.", "°C": [200, 300, 400], "forward": {"rev-vdW-DF2_zero_point_change_to_the_top_eV": -0.16, "rev-vdW-DF2_prefactor_over_the_top_at_300_°C_per_s": "4.4e+12", "log10_rate_constant_per_s": {"rev-vdW-DF2": [0.7, 2.8, 4.3], "r²SCAN+rVV10": [-0.2, 2.1, 3.7], "optB88-vdW": [-0.1, 2.2, 3.8], "RPBE": [-0.6, 1.8, 3.4], "range": [1.3, 1.0, 0.9], "range_without_RPBE": [0.9, 0.7, 0.6]}}, "backward": {"rev-vdW-DF2_zero_point_change_to_the_top_eV": -0.05, "rev-vdW-DF2_prefactor_over_the_top_at_300_°C_per_s": "6.8e+12", "log10_rate_constant_per_s": {"rev-vdW-DF2": [5.1, 6.4, 7.4], "r²SCAN+rVV10": [3.4, 5.1, 6.3], "optB88-vdW": [4.4, 5.9, 7.0], "RPBE": [5.4, 6.7, 7.6], "range": [2.0, 1.6, 1.3], "range_without_RPBE": [1.7, 1.3, 1.1]}}, "from_the_gas": {"about": "Of an ideal gas that is trapped at every collision, and then either leaves or takes this step, on 15 sites a nm².", "collisions_per_site_and_s_at_10_Pa": [8000.0, 7300.0, 6700.0], "log10_chance_per_collision": {"rev-vdW-DF2": [0.0, 0.0, 0.0], "r²SCAN+rVV10": [0.0, 0.0, 0.0], "optB88-vdW": [0.0, 0.0, 0.0], "RPBE": [-9.8, -9.4, -9.2], "range": [9.8, 9.4, 9.2], "range_without_RPBE": [0.0, 0.0, 0.0]}}}, "in_rev-vdW-DF2": {"apart": {"CH3N(CH3)CH2C(CH3)O*": "C to 1 Si; O to 1 Si; N to 1 Ni", "CH3N(CH3)CH2C(CH2)O*": "C to 1 Si; C to 1 Ni; O to 1 Si; N to 1 Si", "H*": "H to 1 Si"}, "along_the_path": {"before": {"eV_against_the_top_on_the_structures_mesh": -1.27, "parting_C1–H4_Å": 1.11, "bonded": "C to 1 Si; O to 1 Si; N to 1 Ni"}, "top": {"eV_against_the_top_on_the_structures_mesh": 0.0, "parting_C1–H4_Å": 1.71, "bonded": "C to 1 Ni; H to 2 Ni; C to 1 Si; O to 1 Si; N to 1 Ni"}, "after": {"eV_against_the_top_on_the_structures_mesh": -0.75, "parting_C1–H4_Å": 3.17, "bonded": "C to 1 Si (×2); H to 2 Ni; O to 1 Si; N to 1 Ni"}}, "at_the_top": {"bonds_to_the_slab_Å": {"C1–Ni(s)": [2.21], "H4–Ni(s)": [1.56, 1.78], "C5–Si(s)": [1.99], "O6–Si(s)": [1.68], "N10–Ni(s)": [2.17]}, "own_bonds_Å": {"C1–C5": 1.52, "C5–O6": 1.44, "C5–C7": 1.53, "C7–N10": 1.5, "N10–C11": 1.49, "N10–C15": 1.49}, "bader_charge_e": -1.5, "bader_charges_e": {"C1": -0.16, "C5": -0.07, "O6": -1.32, "C7": 0.29, "N10": -0.91, "C11": 0.29, "C15": 0.29}, "work_function_eV": {"clean": 5.01, "with_it": 4.07}, "d_band_centre_of_the_bonded_atoms_when_clean_eV": -1.77, "largest_move_of_a_slab_atom_Å": 0.37, "wavenumbers_cm-1": "696i 79 133 172 182 205 229 289 291 299 324 377 390 444 463 521 542 615 644 802 826 856 942 949 987 1010 1030 1074 1081 1105 1143 1157 1209 1258 1326 1380 1391 1403 1416 1426 1431 1440 1451 1582 2886 2891 2896 2934 2982 2985 2994 2999 3027 3068", "structure_Å": "C1 0.00 0.00 1.91; H2 0.30 -1.01 2.21; H3 -0.59 0.44 2.73; H4 -1.11 0.84 0.92; C5 1.20 0.86 1.59; O6 0.79 2.23 1.41; C7 2.27 0.88 2.68; H8 1.84 1.21 3.64; H9 2.65 -0.15 2.80; N10 3.43 1.77 2.33; C11 4.65 1.19 2.95; H12 4.50 1.05 4.04; H13 5.50 1.87 2.79; H14 4.88 0.22 2.48; C15 3.22 3.12 2.92; H16 4.08 3.76 2.67; H17 2.31 3.56 2.52; H18 3.15 3.04 4.03; Ni(s) -1.28 -0.53 0.18; Ni(s) -2.03 1.92 -0.15; Si(s) 2.21 0.35 -0.05; Si(s) 0.12 2.80 -0.02; Ni(s) 3.86 1.96 0.21"}}, "notes": ["No barrier was sought between the gas and its adsorbed state."], "run_times": ["a search for a fragment's poses with the learned potential PET-MAD (98 atoms): 1,107 s on 16 vCPUs (Intel Xeon).", "a search for a step's saddles with the learned potential PET-MAD (98 atoms): 1,567 s on 16 vCPUs (AMD EPYC).", "rev-vdW-DF2 search for a saddle and its ends in our DFT code, with the learned potential PET-MAD choosing the steps (98 atoms): 4,741 s on 16 vCPUs (Intel Xeon).", "rev-vdW-DF2 relaxation of a slab in our DFT code (80 atoms): 40 s on 16 vCPUs (Intel Xeon).", "rev-vdW-DF2 single point on a slab in our DFT code, with a search for lower electronic states, 3 runs (80 to 98 atoms): 38 to 744 s each on 16 vCPUs (Intel Xeon).", "r²SCAN+rVV10 single point on a slab in our DFT code, with a search for lower electronic states, 2 runs (80 to 98 atoms): 240 to 477 s each on 16 vCPUs (AMD EPYC, Intel Xeon).", "optB88-vdW single point on a slab in our DFT code, with a search for lower electronic states, 2 runs (80 to 98 atoms): 35 to 93 s each on 16 vCPUs (AMD EPYC, Intel Xeon).", "RPBE single point on a slab in our DFT code, with a search for lower electronic states, 2 runs (80 to 98 atoms): 28 to 45 s each on 16 vCPUs (AMD EPYC).", "searches for saddles and their ends with a learned potential, and not DFT (98 atoms): 25 s on one shared H100.", "rev-vdW-DF2 force constants of an adsorbate by finite differences in our DFT code, 3 runs (98 atoms): 581 to 1,544 s each on 16 vCPUs (AMD EPYC, Intel Xeon)."]}